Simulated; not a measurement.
{"formula": "MgPt(BO3)2", "space_group": "R-3", "property": "spin–orbit splittings at the band edges", "method": {"name": "r²SCAN with spin–orbit coupling", "program": "dft", "known_error": "In our tests on 11 semiconductors with no atom heavier than tellurium, r²SCAN's split-off energies were typically 5% under the measured ones (in Carrier and Wei, arXiv:cond-mat/0403409), while its gaps are usually too narrow, and its spin splittings have had only one test against measurement (Sakano et al., arXiv:1205.3005)."}, "notes": ["The bands, and so the gap, were made self-consistent with spin–orbit coupling, with no atom moved.", "The crystal has an inversion, which with time reversal keeps every level twofold, so no band's spins are split.", "Coordinates of k are in the reciprocal axes of the conventional cell.", "The remaining notes are on the crystal's structure and ground state.", "In our tests on compounds of Rh, Ir, Pd, Pt or Au with oxygen or a halogen, the gap in r²SCAN was typically 30 to 50% narrower than HSE06's, which may itself be too wide."], "structure": {"cell": {"a": 4.661, "c": 14.709}, "sites": [["Mg", "3a", 0, 0, 0], ["Pt", "3b", 0, 0, 0.5], ["B", "6c", 0, 0, 0.2441], ["O", "18f", 0.0046, 0.2971, 0.2469]], "relaxed_in": "r²SCAN", "starting_structure": "a calculated one, made by putting other elements into a structure from the Materials Project or the Crystallography Open Database and relaxing it with the learned potential PET-OMat"}, "values": {"r²SCAN_gap_without_the_coupling_eV": 2.75, "r²SCAN_gap_with_the_coupling_eV": 2.78, "valence_top_at": "near k = (0.46, −0.08, 0.67)", "conduction_bottom_at": "near k = (0.07, 0.3, 0.4)", "valence_spin_splitting_meV": 0, "valence_spin_splitting_coefficient_α_eV_Å": 0, "conduction_spin_splitting_meV": 0, "conduction_spin_splitting_coefficient_α_eV_Å": 0}, "ground_state": {"method": "r²SCAN", "program": "dft", "energy_above_hull_meV_per_atom": 1, "magnetic_order": "none"}, "notes_on_the_results": {"notes": ["Without the coupling, neither edge is a threefold level that lies clear of the other bands, so no split-off energy is given."]}, "run_times": {"this_property": ["r²SCAN+SOC single point with band energies (10 atoms, 100 k-points, with a search for the band edges over many further k-points): 7 s on 16 vCPUs (AMD EPYC)."]}}